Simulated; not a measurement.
{"formula": "BN", "space_group": "P6_3/mmc", "property": "vacancy", "of": {"defect": "N vacancy", "charge": 0}, "method": {"name": "r²SCAN+rVV10 supercell, relaxed in a fixed cell", "program": "dft", "known_error": "In 25 pure metals the vacancy's energy was 0.3 eV from the measured one on average and up to 1.1 eV off, and five vacancies other than O's in compounds with a gap were 0.2 to 1.1 eV too low; no alloy or metallic compound was checked, and of magnetic compounds only two oxides, whose O vacancies were 0.3 and 0.9 eV too high."}, "notes": ["It is in a supercell of 96 atoms that repeats every 10.0 Å.", "In the compound the chemical potential of N is at most its element's, and wherever it is lower, the vacancy costs less by as much.", "Only the neutral defect was calculated, though in a crystal with a gap a charged one may cost less.", "The remaining notes are on the crystal's structure and ground state.", "A crystal with this formula and space group has been made, but this one began from another, predicted structure, and needn't have the same arrangement of atoms.", "The gap in r²SCAN+rVV10 is typically 20 to 30% too narrow, by our tests."], "values": {"formation_energy_with_its_atom_put_in_its_element_eV": 8.11, "the_same_with_no_atom_moved_eV": 8.44, "element_as": "N₂ molecules", "change_of_net_moment_muB": 1.0}, "structure": {"cell": {"a": 2.5, "c": 6.587}, "sites": [["B", "2b", 0, 0, 0.25], ["N", "2c", "1/3", "2/3", 0.25]], "relaxed_in": "r²SCAN+rVV10", "starting_structure": "a calculated one from the Alexandria database"}, "ground_state": {"method": "r²SCAN+rVV10", "program": "dft", "energy_above_hull_meV_per_atom": 0, "magnetic_order": "none"}, "notes_on_the_results": {"notes": ["Relaxing moves the nearest atoms: 3 B by 0.11 Å inwards on average.", "The crystal's gap in r²SCAN+rVV10 is 4.11 eV, and the vacancy leaves 1.0 electrons in it, about 2.8 eV above the valence band, and 1.0 empty states in it, about 3.6 eV above the valence band.", "A learned potential (PET-OMat) gave DFT its first guess, and found no other low minimum by pushing the atoms around this vacancy."]}, "run_times": {"this_property": ["The learned potential PET-OMat, relaxations of a supercell with a vacancy (95 atoms, 1 defect position): 96 s on 16 vCPUs (AMD EPYC).", "r²SCAN+rVV10 relaxation in a fixed cell, 3 runs (9 k-points): from 28 s (96 atoms, 5 steps) to 32 s (95 atoms, spin-polarised, 4 steps) on 16 vCPUs (Intel Xeon), summing to 92 s.", "r²SCAN+rVV10 single point, 4 runs (95 atoms, spin-polarised): from 25 s (9 k-points) to 49 s (18 k-points) on 16 vCPUs (Intel Xeon), summing to 2.2 min.", "r²SCAN+rVV10 single point, 2 runs (4 atoms): 6 s (216 k-points) and 8 s (432 k-points) on 4 vCPUs (Intel Xeon).", "Together these used 87 vCPU-minutes.", "Its runs, timed or not, include those on the perfect crystal, but not any shared ones behind its element's energy."]}}